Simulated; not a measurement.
{"material": "amorphous Zr₀.₇Si₀.₃O₁.₇₁N₀.₁₉ on GaN", "family": "amorphous insulators on GaN and silicon carbide", "design": {"channel": "GaN", "host": "Zr", "guest": "Si", "share": 0.3, "nitrogen": 0.1}, "what": "one cell of amorphous Zr₀.₇Si₀.₃O₁.₇₁N₀.₁₉", "formula": "Zr25N6O63Si11", "method": "Quenched from the melt with the learned potential PET-MAD, which also gave the vibrations, and relaxed with its cell in r²SCAN (our DFT code). The gap with vibrations is from one snapshot, so its difference from the gap at rest is noisy. A gap is at Γ. It passes over one filled level for every 20 anions, and up to as many empty ones that are spread over fewer than ten atoms. The optical permittivity is from r²SCAN in VASP.", "check_against_measurements": {"summary": "Barriers for holes were compared with 18 photoemission values from three groups, mostly of simple oxides on GaN. A change of insulator within one group's values was 0.63 eV off, against 1.03 eV for predicting no change, but among the metal oxides alone it was hardly better than predicting no change. Barriers for electrons failed the same check (1.6 eV off, no better than no change), and oxynitrides, the interface's own dipole and the other properties are unchecked.", "properties": {"barrier for holes": {"bar": "missed, with an error in a change of 0.63 eV, where 0.5 was allowed and predicting no change gives 1.03", "least_change_taken_as_resolved": "0.65 eV"}}, "failed": {"barrier for electrons": "an error in a change of 1.63 eV, against a bar of 0.50 and 1.60 for predicting no change"}}, "known_limit": "Against 12 measured cases on GaN and SiC, ten of this method's conduction edges were within about 0.8 eV, as often high as low. MgO's was about 3 eV too low, and that of an oxide of Al and Ti 1.5 eV too high. So a change in the barrier for electrons between insulators was no better than predicting none.", "caveats": ["By our own rule, a cell is partly crystallised if its cations' strongest Bragg peak is over half a perfect crystal's. Glassy ones have 0.15 to 0.4 of it, and some lie between.", "The hybrid's gaps of these glasses can miss those of real films by about 2 eV either way. Silica's is 9.9 eV against a measured 8.9 (Afanas'ev and Stesmans, 2000), and MgO's barriers on GaN are 2.3 eV for holes and 0.1 for electrons, against a measured 1.2 and 2.8 (Supardan and colleagues, 2019)."], "quench_ps": 13.8, "partly_crystallised": false, "density_g_cm3": 4.234, "optical_permittivity_zz": 3.82, "gap_ev": {"r2scan": 3.966, "hse06": 4.797, "dielectric_dependent_pbe0": 5.659, "dielectric_dependent_pbe0_with_vibrations": 5.449}, "cations": {"Si": {"anions_around": 4.0, "median_bond_angstrom": 1.645}, "Zr": {"anions_around": 6.08, "median_bond_angstrom": 2.137}}, "largest_force_left_ev_angstrom": 0.034, "structure_from_learned_potential": {"lattice_angstrom": [[11.313, 0.0, 0.0], [0.0, 11.313, 0.0], [0.0, 0.0, 11.313]], "sites_fractional": [["O", 0.6628, 0.1135, 0.5043], ["Si", 0.8563, 0.3326, 0.6235], ["Zr", 0.5627, 0.0151, 0.6192], ["Zr", 0.656, 0.7603, 0.3553], ["Si", 0.1233, 0.2843, 0.2281], ["Si", 0.2067, 0.2062, 0.7111], ["O", 0.0469, 0.7007, 0.3833], ["O", 0.3143, 0.7965, 0.4658], ["O", 0.1994, 0.7511, 0.0085], ["N", 0.167, 0.148, 0.1804], ["O", 0.0713, 0.856, 0.203], ["O", 0.2862, 0.5038, 0.0587], ["O", 0.9442, 0.7339, 0.9259], ["Zr", 0.2077, 0.1492, 0.0009], ["O", 0.7181, 0.373, 0.6212], ["Zr", 0.1772, 0.435, 0.9298], ["Si", 0.3879, 0.5633, 0.7232], ["Zr", 0.4521, 0.9803, 0.1769], ["Si", 0.621, 0.932, 0.8577], ["Zr", 0.1309, 0.0049, 0.2784], ["O", 0.8967, 0.5121, 0.3992], ["O", 0.2126, 0.6721, 0.2527], ["O", 0.6704, 0.382, 0.3815], ["O", 0.4866, 0.6007, 0.0326], ["N", 0.0767, 0.2562, 0.9341], ["Si", 0.164, 0.6885, 0.71], ["Zr", 0.0755, 0.8462, 0.9227], ["O", 0.1656, 0.8116, 0.7768], ["O", 0.9388, 0.947, 0.8124], ["Zr", 0.5768, 0.372, 0.7186], ["O", 0.6085, 0.8519, 0.5768], ["O", 0.7762, 0.9609, 0.3465], ["O", 0.3766, 0.0519, 0.0264], ["O", 0.5424, 0.2018, 0.735], ["O", 0.02, 0.053, 0.3973], ["Zr", 0.9478, 0.3433, 0.0544], ["O", 0.7176, 0.571, 0.7588], ["Zr", 0.4661, 0.145, 0.8973], ["Zr", 0.9327, 0.637, 0.519], ["O", 0.6507, 0.602, 0.2659], ["O", 0.3287, 0.515, 0.8416], ["O", 0.3051, 0.9666, 0.3151], ["N", 0.7584, 0.7881, 0.2017], ["Zr", 0.5322, 0.4916, 0.3596], ["Zr", 0.84, 0.366, 0.3294], ["O", 0.1627, 0.3503, 0.7411], ["O", 0.0962, 0.7033, 0.5834], ["O", 0.4866, 0.4189, 0.2054], ["O", 0.2949, 0.6495, 0.6529], ["Zr", 0.6039, 0.6221, 0.9045], ["O", 0.296, 0.1507, 0.8096], ["O", 0.5634, 0.4335, 0.8832], ["O", 0.422, 0.8145, 0.1345], ["O", 0.8761, 0.2613, 0.4936], ["O", 0.508, 0.8725, 0.3484], ["Zr", 0.8944, 0.5997, 0.8296], ["O", 0.7321, 0.2065, 0.2544], ["Zr", 0.5885, 0.2112, 0.3695], ["Zr", 0.8047, 0.6208, 0.1507], ["O", 0.2682, 0.2257, 0.5847], ["O", 0.8722, 0.9662, 0.5915], ["O", 0.4763, 0.1324, 0.272], ["Zr", 0.8573, 0.0718, 0.4605], ["O", 0.978, 0.2769, 0.2452], ["O", 0.4293, 0.4485, 0.6433], ["N", 0.8556, 0.7388, 0.6884], ["O", 0.0878, 0.1303, 0.7095], ["O", 0.4667, 0.3262, 0.4399], ["O", 0.5777, 0.6271, 0.4828], ["O", 0.631, 0.0445, 0.9448], ["Si", 0.0721, 0.7172, 0.2413], ["Zr", 0.7098, 0.1482, 0.082], ["Zr", 0.9701, 0.1359, 0.8418], ["O", 0.7204, 0.9466, 0.7529], ["O", 0.3519, 0.5322, 0.4096], ["O", 0.6216, 0.8005, 0.9042], ["O", 0.5069, 0.6445, 0.7412], ["O", 0.8227, 0.4325, 0.1604], ["N", 0.1006, 0.5703, 0.7775], ["O", 0.0949, 0.0201, 0.9563], ["O", 0.9826, 0.4769, 0.9473], ["O", 0.6313, 0.9893, 0.1655], ["O", 0.3279, 0.2959, 0.9709], ["Zr", 0.2977, 0.3617, 0.478], ["Si", 0.388, 0.9086, 0.4208], ["Si", 0.8541, 0.8887, 0.7117], ["Zr", 0.4496, 0.4149, 0.0365], ["O", 0.7634, 0.5958, 0.9812], ["O", 0.5572, 0.2422, 0.0212], ["O", 0.8412, 0.2153, 0.9822], ["O", 0.4191, 0.0042, 0.5223], ["N", 0.9412, 0.4604, 0.6435], ["O", 0.7836, 0.7171, 0.472], ["Zr", 0.3212, 0.6777, 0.0987], ["Si", 0.7646, 0.9354, 0.2029], ["O", 0.8731, 0.2382, 0.7296], ["O", 0.1958, 0.3248, 0.3426], ["Si", 0.0897, 0.4593, 0.6725], ["O", 0.1643, 0.4796, 0.5473], ["Zr", 0.665, 0.6913, 0.6254], ["Zr", 0.2247, 0.6511, 0.4496], ["O", 0.1195, 0.3795, 0.1193], ["O", 0.4992, 0.9756, 0.7899], ["O", 0.8422, 0.0185, 0.1187], ["O", 0.9806, 0.6395, 0.1679]]}, "structure_after_r2scan": {"lattice_angstrom": [[10.968, 0.181, -0.323], [0.181, 11.333, 0.156], [-0.323, 0.156, 11.632]], "sites_fractional": [["O", 0.655, 0.1015, 0.5113], ["Si", 0.8418, 0.3294, 0.6063], ["Zr", 0.5496, 0.0041, 0.6154], ["Zr", 0.6566, 0.7567, 0.3657], ["Si", 0.1418, 0.2682, 0.2333], ["Si", 0.2003, 0.2072, 0.7134], ["O", 0.0555, 0.6728, 0.364], ["O", 0.3115, 0.7983, 0.4579], ["O", 0.2396, 0.7851, 0.9982], ["N", 0.1645, 0.1319, 0.1825], ["O", 0.0729, 0.8311, 0.1882], ["O", 0.2794, 0.5203, 0.0392], ["O", 0.978, 0.7427, 0.9405], ["Zr", 0.2095, 0.167, 0.0139], ["O", 0.7018, 0.3824, 0.5996], ["Zr", 0.179, 0.444, 0.9145], ["Si", 0.3856, 0.5661, 0.7184], ["Zr", 0.4467, 0.9782, 0.1791], ["Si", 0.6129, 0.9485, 0.8586], ["Zr", 0.0668, 0.9968, 0.2411], ["O", 0.8715, 0.517, 0.3438], ["O", 0.2287, 0.6589, 0.2433], ["O", 0.665, 0.3734, 0.3599], ["O", 0.4947, 0.6087, 0.0297], ["N", 0.0704, 0.2678, 0.9238], ["Si", 0.1433, 0.6891, 0.694], ["Zr", 0.0961, 0.8625, 0.9128], ["O", 0.1487, 0.8088, 0.7608], ["O", 0.9335, 0.9591, 0.8256], ["Zr", 0.5966, 0.3954, 0.7343], ["O", 0.6018, 0.8428, 0.5911], ["O", 0.7647, 0.9406, 0.3652], ["O", 0.3809, 0.063, 0.0306], ["O", 0.5508, 0.2351, 0.767], ["O", 0.0086, 0.0338, 0.3913], ["Zr", 0.9603, 0.3429, 0.0542], ["O", 0.7261, 0.5529, 0.7702], ["Zr", 0.4643, 0.1635, 0.8992], ["Zr", 0.9371, 0.601, 0.4805], ["O", 0.6382, 0.6075, 0.2699], ["O", 0.3275, 0.5205, 0.8323], ["O", 0.2996, 0.9589, 0.292], ["N", 0.7772, 0.7766, 0.2231], ["Zr", 0.5286, 0.4953, 0.3624], ["Zr", 0.835, 0.3457, 0.3106], ["O", 0.1581, 0.3516, 0.735], ["O", 0.075, 0.7025, 0.5662], ["O", 0.4651, 0.4468, 0.2058], ["O", 0.2829, 0.6523, 0.6464], ["Zr", 0.6076, 0.6332, 0.9072], ["O", 0.2906, 0.1565, 0.8187], ["O", 0.573, 0.4476, 0.8997], ["O", 0.4515, 0.8079, 0.1494], ["O", 0.8618, 0.2482, 0.4889], ["O", 0.5114, 0.8769, 0.3576], ["Zr", 0.8993, 0.6221, 0.8529], ["O", 0.7434, 0.1872, 0.2686], ["Zr", 0.5876, 0.2059, 0.3747], ["Zr", 0.8028, 0.6088, 0.1709], ["O", 0.2679, 0.2233, 0.5953], ["O", 0.873, 0.9614, 0.6056], ["O", 0.4855, 0.1301, 0.2652], ["Zr", 0.8537, 0.0579, 0.4679], ["O", 0.9925, 0.2842, 0.2426], ["O", 0.4316, 0.4506, 0.6479], ["N", 0.8256, 0.7545, 0.7309], ["O", 0.0771, 0.1356, 0.7114], ["O", 0.4694, 0.3217, 0.4426], ["O", 0.5794, 0.6294, 0.4798], ["O", 0.6324, 0.0534, 0.9493], ["Si", 0.0816, 0.6933, 0.2264], ["Zr", 0.7096, 0.1491, 0.0912], ["Zr", 0.9635, 0.1471, 0.8424], ["O", 0.7093, 0.97, 0.7562], ["O", 0.3511, 0.5266, 0.4217], ["O", 0.6097, 0.815, 0.901], ["O", 0.5098, 0.6418, 0.7382], ["O", 0.8081, 0.4096, 0.1442], ["N", 0.0831, 0.5683, 0.76], ["O", 0.1014, 0.034, 0.9618], ["O", 0.9945, 0.4842, 0.9552], ["O", 0.6489, 0.9862, 0.163], ["O", 0.3353, 0.3059, 0.9649], ["Zr", 0.3025, 0.3572, 0.4893], ["Si", 0.3776, 0.9114, 0.4077], ["Si", 0.8426, 0.9012, 0.7286], ["Zr", 0.4546, 0.4255, 0.038], ["O", 0.7718, 0.6177, 0.9926], ["O", 0.5649, 0.252, 0.0388], ["O", 0.8501, 0.2044, 0.9983], ["O", 0.4038, 0.0056, 0.5087], ["N", 0.9374, 0.447, 0.5992], ["O", 0.7934, 0.7026, 0.4949], ["Zr", 0.3388, 0.6843, 0.1019], ["Si", 0.7762, 0.9241, 0.2243], ["O", 0.857, 0.2517, 0.7264], ["O", 0.2117, 0.3105, 0.3477], ["Si", 0.0811, 0.4569, 0.6592], ["O", 0.1597, 0.4809, 0.5425], ["Zr", 0.6741, 0.682, 0.635], ["Zr", 0.2284, 0.652, 0.4514], ["O", 0.1503, 0.3471, 0.1133], ["O", 0.4888, 0.0009, 0.7855], ["O", 0.8815, 0.005, 0.1715], ["O", 0.9869, 0.6125, 0.1586]]}, "run_times": ["r²SCAN and HSE06 on the channel's crystal in our DFT code (4 atoms): 11 s on 16 vCPUs (Intel Xeon).", "melt, quench and vibrations of the glass with PET-MAD, 6 runs (105 atoms): 953 to 1,936 s each on 4 vCPUs (AMD EPYC, Intel Xeon).", "r²SCAN relaxation of the glass in our DFT code, 6 runs (105 atoms): 197 to 907 s each on 16 vCPUs (AMD EPYC, Intel Xeon).", "levels of the glass in our DFT code, once with HSE06 and twice with dielectric-dependent PBE0, 6 runs (105 atoms): 199 to 550 s each on 16 vCPUs (AMD EPYC, Intel Xeon).", "melt and quench of the insulator on the channel with PET-MAD, 10 runs (284 atoms): 659 to 1,683 s each on 16 vCPUs (AMD EPYC, Intel Xeon).", "r²SCAN relaxation of the stack in our DFT code, 10 runs (374 atoms): 329 to 1,297 s each on 16 vCPUs (Intel Xeon)."]}